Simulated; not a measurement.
{"formula": "RbKCrO4", "space_group": "P2_1/m", "property": "spin–orbit splittings at the band edges", "method": {"name": "r²SCAN with spin–orbit coupling", "program": "dft", "known_error": "In our tests on 11 semiconductors with no atom heavier than tellurium, r²SCAN's split-off energies were typically 5% under the measured ones (in Carrier and Wei, arXiv:cond-mat/0403409), while its gaps are usually too narrow, and its spin splittings have had only one test against measurement (Sakano et al., arXiv:1205.3005)."}, "notes": ["The bands, and so the gap, were made self-consistent with spin–orbit coupling, with no atom moved.", "The crystal has an inversion, which with time reversal keeps every level twofold, so no band's spins are split.", "Coordinates of k are in the reciprocal axes of the conventional cell.", "The remaining notes are on the crystal's structure and ground state.", "In a chromate or an alkali metal's vanadate, the gap in r²SCAN can be too wide, as four were by 15 to 23% in our tests."], "values": {"r²SCAN_gap_without_the_coupling_eV": 3.41, "r²SCAN_gap_with_the_coupling_eV": 3.41, "valence_top_at": "zone-boundary point k = (0.5, 0, −0.5)", "conduction_bottom_at": "near k = (0.5, 0.37, −0.46)", "valence_spin_splitting_meV": 0, "valence_spin_splitting_coefficient_α_eV_Å": 0, "conduction_spin_splitting_meV": 0, "conduction_spin_splitting_coefficient_α_eV_Å": 0}, "structure": {"cell": {"a": 5.435, "b": 5.892, "c": 7.962, "beta": 106.02}, "sites": [["Rb", "2e", 0.175, 0.25, 0.1141], ["K", "2e", 0.7948, 0.25, 0.4867], ["Cr", "2e", 0.3958, 0.25, 0.7324], ["O", "2e", 0.3106, 0.25, 0.515], ["O", "2e", 0.7094, 0.25, 0.8028], ["O", "4f", 0.2779, 0.0228, 0.7991]], "relaxed_in": "r²SCAN", "starting_structure": "a calculated one from the Alexandria database"}, "ground_state": {"method": "r²SCAN", "program": "dft", "energy_above_hull_meV_per_atom": 22, "magnetic_order": "none"}, "notes_on_the_results": {"notes": ["Without the coupling, neither edge is a threefold level that lies clear of the other bands, so no split-off energy is given."]}, "run_times": {"this_property": ["r²SCAN+SOC single point with band energies (14 atoms, 40 k-points, with a search for the band edges over many further k-points): 12 s on 16 vCPUs (AMD EPYC)."]}}